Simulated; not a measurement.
{"material": "Sb(0001) on Si-ended La₂SiO₅(010) (X1 oxyorthosilicate structure)", "family": "metal films on oxides and halides", "design": {"metal": "Sb(0001)", "substrate": "La2SiO5(010):Si"}, "interface": "Sb(0001) on Si-ended La₂SiO₅(010) (X1 oxyorthosilicate structure)", "metal_structure": "α-arsenic", "model": "A clean film on a clean face, at 0 K. It is strained to a common cell with at least six of its atoms to a layer, and never to a smaller one or a multiple of that, even where the two lattices match, so it usually meets the face at many different sites. The work of adhesion is the work to part them, or twice the metal's surface energy if that is less. The contact angle follows from it by the Young–Dupré equation.", "method": "r²SCAN+rVV10 with PAW at 450 eV, in the DFT code. The learned potential PET-MAD searched for the face's reconstruction and the film's placing, and DFT relaxed the lowest that it found, with the ceramic's lower half held and the film's outer layers rigid. There is no dipole correction. Each material's crystal and surface energy, and an insulator's band edges, were calculated once beforehand, and aren't among this design's timed runs.", "check_against_measurements": {"summary": "The work of adhesion was compared with published wetting, mostly read at second hand (Harding 1970, Ogino 1973, Li 1992, Gladkikh 2015, and others). Nearly all is of liquid drops, whose works were divided by 0.78, the median ratio of the liquids' measured tensions to the calculated surface energies. On 46 pairs, changes were 0.73 J/m² off, against 0.84 for predicting none, but changes of substrate alone were no better than predicting none, and Fe, Co and Ni on silica came out about 1 J/m² too low. So the least change is supported only for a change of metal. A single contact angle, fitted to all pairs, does better, at 0.60. Pairs that reacted in the laboratory were left out, though some are allowed here, such as Ti on MgO. The angle was not scored, and the height and the barrier are unchecked. Three pairs that were found later, on Y₂O₃ and BaTiO₃, were missed by 0.4 to 0.6 J/m², and leave those figures nearly as they are. Only 16 of the listed crystals were compared, so the rest are unchecked, as are films of Sb, Bi and compounds.", "properties": {"work of adhesion": {"bar": "missed, with an error in a change of 0.73 J/m² where at most 0.45 was allowed, and 73% of signs right where 80% were needed", "least_change_taken_as_resolved": "0.8 J/m²"}}, "failed": {"a work of adhesion's change between two substrates": "an error in a change of 0.68 J/m², against a bar of 0.45 and 0.60 for predicting no change"}}, "warnings": ["This face's ending names its highest atoms, or an ionic crystal's highest cation, which needn't make up its whole outer plane.", "To fit the cell, the film is strained by over 7% in one direction, far more than a thick film would hold. The work to part is that strained film's, while the metal's surface energy, which sets the contact angle and caps the work of adhesion, is the unstrained one."], "work_of_adhesion_J_per_m2": 0.32, "work_to_part_J_per_m2": 0.32, "work_to_part_before_sides_relax_J_per_m2": 0.35, "work_to_part_by_PET_MAD_J_per_m2": 0.15, "given_back_as_sides_relax_J_per_m2": {"film": 0.01, "ceramic": 0.02}, "contact_angle_degrees": 86, "metal_surface_energy_J_per_m2": 0.3, "ceramic_surface_energy_mean_of_both_faces_J_per_m2": 1.41, "first_layer_above_highest_ceramic_atom_angstrom": 2.44, "first_layer_to_nearest_ceramic_atom": {"Sb–La": {"least_angstrom": 3.86, "mean_angstrom": 4.26, "film_atoms": 8, "film_atoms_near_the_least": 4, "near_means_within_angstrom": 0.35}, "Sb–O": {"least_angstrom": 2.97, "mean_angstrom": 3.38, "film_atoms": 8, "film_atoms_near_the_least": 3, "near_means_within_angstrom": 0.35}, "Sb–Si": {"least_angstrom": 3.42, "mean_angstrom": 4.28, "film_atoms": 8, "film_atoms_near_the_least": 1, "near_means_within_angstrom": 0.35}}, "in_the_top_angstrom_of_a_cell_of_the_bare_face": "4 O and 1 Si", "area_angstrom2": 123.8, "film_principal_strains": [0.0295, -0.0731], "angle_as_laid_between_film_shortest_in_plane_bond_and_face_shortest_repeat_degrees": 31.1, "k_mesh": [4, 2, 1], "electron_barrier_with_HSE06_edges_eV": 2.93, "ceramic_HSE06_gap_on_its_mesh_eV": 6.28, "barrier_range_over_the_middle_atoms_eV": 0.72, "barrier_definition": "The bulk's HSE06 conduction edge, lined up on the electrostatic potential at the slab's middle atoms, less the slab's r²SCAN+rVV10 Fermi level. The range is the span of those atoms' line-ups. That span is between single sites of a thin, relaxed slab, and isn't the mean's error. In 173 test designs the innermost atoms alone moved the mean by at most about 0.25 eV.", "bulk_HSE06_and_r2SCAN_edges_seconds_on_16_CPUs": 377, "crystals": ["La₂SiO₅ is indexed in P21/c, with a = 9.288 Å, b = 7.463 Å, c = 7.031 Å, β = 108.5°, as DFT relaxed it. It started from the Materials Project's entry mp-5152, which PET-MAD relaxed first.", "Sb is indexed in R-3m, with a = 4.328 Å, c = 11.344 Å, as DFT relaxed it. It started from the Crystallography Open Database's entry 9009655, which PET-MAD relaxed first."], "structure_relaxed_by_PET_MAD": {"cell_angstrom": [[7.031, 0.0, 0.0], [1.126, 17.612, 0.0], [0.0, 0.0, 37.173]], "elements": ["La", "La", "O", "O", "O", "O", "La", "La", "O", "O", "O", "O", "La", "La", "O", "O", "O", "O", "La", "La", "Si", "Si", "O", "O", "O", "O", "O", "O", "O", "O", "Si", "Si", "La", "La", "O", "O", "O", "O", "La", "La", "O", "O", "O", "O", "La", "La", "O", "O", "O", "O", "La", "La", "Si", "Si", "O", "O", "O", "O", "O", "O", "O", "O", "Si", "Si", "La", "La", "O", "O", "O", "O", "La", "La", "O", "O", "O", "O", "La", "La", "O", "O", "O", "O", "La", "La", "Si", "Si", "O", "O", "O", "O", "O", "O", "O", "O", "Si", "Si", "La", "La", "O", "O", "O", "O", "La", "La", "O", "O", "O", "O", "La", "La", "O", "O", "O", "O", "La", "La", "Si", "Si", "O", "O", "O", "O", "O", "O", "O", "O", "Si", "Si", "Sb", "Sb", "Sb", "Sb", "Sb", "Sb", "Sb", "Sb", "Sb", "Sb", "Sb", "Sb", "Sb", "Sb", "Sb", "Sb", "Sb", "Sb", "Sb", "Sb", "Sb", "Sb", "Sb", "Sb", "Sb", "Sb", "Sb", "Sb", "Sb", "Sb", "Sb", "Sb", "Sb", "Sb", "Sb", "Sb", "Sb", "Sb", "Sb", "Sb", "Sb", "Sb", "Sb", "Sb", "Sb", "Sb", "Sb", "Sb"], "positions_angstrom": [[7.262, 4.058, 5.5], [4.309, 12.864, 5.5], [2.552, 3.244, 5.532], [6.63, 12.05, 5.532], [5.361, 5.214, 5.526], [2.408, 14.02, 5.526], [2.354, 1.111, 5.811], [6.432, 9.917, 5.811], [1.194, 8.275, 6.487], [5.273, 17.081, 6.487], [4.222, 10.434, 5.527], [0.144, 1.628, 5.527], [5.957, 1.136, 7.429], [3.004, 9.942, 7.429], [1.504, 5.578, 7.096], [5.582, 14.384, 7.096], [6.211, 3.433, 7.473], [3.258, 12.239, 7.473], [3.935, 4.529, 7.015], [0.982, 13.335, 7.015], [1.456, 7.134, 7.601], [5.534, 15.94, 7.601], [3.751, 1.999, 7.805], [0.798, 10.805, 7.805], [1.385, 1.006, 8.055], [5.464, 9.812, 8.055], [2.86, 7.541, 8.376], [6.939, 16.347, 8.376], [7.349, 7.122, 8.813], [4.396, 15.928, 8.813], [2.566, 1.809, 8.922], [6.645, 10.615, 8.922], [7.137, 4.657, 9.191], [4.184, 13.463, 9.191], [4.874, 5.478, 9.228], [1.921, 14.284, 9.228], [2.184, 3.332, 9.354], [6.262, 12.138, 9.354], [5.084, 7.829, 9.542], [2.131, 16.635, 9.542], [6.316, 0.836, 10.131], [3.363, 9.642, 10.131], [2.873, 0.88, 10.206], [6.952, 9.686, 10.206], [1.556, 7.848, 10.911], [5.635, 16.654, 10.911], [5.946, 3.371, 11.02], [2.994, 12.177, 11.02], [1.389, 5.478, 11.103], [5.468, 14.284, 11.103], [3.622, 4.504, 10.999], [7.7, 13.31, 10.999], [6.129, 1.794, 11.424], [3.176, 10.6, 11.424], [3.756, 7.014, 11.508], [7.834, 15.82, 11.508], [6.229, 7.628, 11.762], [3.276, 16.434, 11.762], [4.873, 1.211, 12.289], [1.92, 10.017, 12.289], [0.327, 1.808, 12.521], [4.405, 10.614, 12.521], [4.974, 7.032, 12.609], [2.021, 15.838, 12.609], [0.479, 4.364, 12.996], [4.553, 13.164, 12.992], [2.737, 3.407, 12.98], [6.81, 12.219, 12.972], [5.162, 5.472, 13.032], [2.213, 14.279, 13.028], [2.561, 1.011, 13.062], [6.64, 9.815, 13.081], [1.072, 7.906, 13.928], [5.138, 16.702, 13.892], [4.688, 7.964, 13.884], [1.704, 16.76, 13.878], [6.097, 1.176, 14.717], [3.156, 9.982, 14.743], [1.86, 5.505, 14.843], [5.912, 14.312, 14.842], [6.269, 3.538, 14.775], [3.313, 12.363, 14.79], [3.981, 4.195, 14.862], [1.016, 13.014, 14.843], [1.491, 7.057, 15.227], [5.535, 15.865, 15.206], [3.882, 1.711, 15.439], [0.932, 10.568, 15.394], [1.448, 1.216, 15.219], [5.528, 10.072, 15.247], [2.674, 7.837, 16.06], [6.705, 16.661, 16.046], [7.342, 6.88, 16.369], [4.341, 15.709, 16.337], [2.512, 1.687, 16.338], [6.626, 10.538, 16.341], [7.356, 4.449, 16.94], [4.338, 13.233, 16.94], [4.856, 5.218, 16.846], [1.862, 14.061, 16.841], [2.47, 3.195, 16.924], [6.58, 12.041, 16.954], [5.07, 7.505, 16.297], [2.07, 16.325, 16.269], [6.715, 1.939, 17.062], [3.706, 10.772, 17.076], [2.334, 0.562, 17.54], [6.526, 9.389, 17.514], [1.747, 7.868, 18.54], [5.72, 16.766, 18.47], [6.263, 3.722, 18.902], [3.184, 12.497, 18.909], [2.066, 5.543, 18.471], [6.047, 14.461, 18.429], [3.814, 4.229, 18.714], [7.828, 13.244, 18.724], [6.354, 2.113, 18.635], [3.447, 10.892, 18.683], [4.436, 8.031, 18.468], [1.404, 16.727, 18.486], [6.77, 8.312, 19.788], [3.743, 17.114, 19.814], [4.916, 1.483, 18.98], [2.199, 10.036, 19.191], [0.636, 1.49, 19.482], [4.912, 10.442, 19.401], [5.627, 9.035, 18.954], [1.436, 0.155, 18.982], [1.857, 2.621, 22.121], [5.161, 0.207, 22.174], [2.055, 6.982, 22.292], [5.326, 4.764, 22.171], [2.278, 11.37, 22.322], [5.637, 9.173, 22.353], [2.525, 15.707, 22.194], [6.023, 13.534, 22.338], [6.413, 2.491, 23.583], [2.73, 0.316, 23.661], [6.646, 6.897, 23.768], [3.009, 4.72, 23.83], [6.93, 11.326, 23.921], [3.239, 9.134, 23.909], [7.237, 15.702, 23.889], [3.555, 13.543, 23.812], [3.84, 2.358, 26.382], [0.184, 0.157, 26.382], [4.122, 6.761, 26.382], [0.465, 4.56, 26.382], [4.403, 11.164, 26.382], [0.747, 8.963, 26.382], [4.685, 15.567, 26.382], [1.028, 13.366, 26.382], [1.496, 2.358, 27.892], [4.871, 0.157, 27.892], [1.778, 6.761, 27.892], [5.153, 4.56, 27.892], [2.06, 11.164, 27.892], [5.434, 8.963, 27.892], [2.341, 15.567, 27.892], [5.716, 13.366, 27.892], [6.184, 2.358, 30.163], [2.528, 0.157, 30.163], [6.466, 6.762, 30.163], [2.809, 4.56, 30.163], [6.747, 11.164, 30.163], [3.091, 8.963, 30.163], [7.028, 15.568, 30.163], [3.372, 13.366, 30.163], [3.84, 2.358, 31.673], [0.184, 0.157, 31.673], [4.122, 6.761, 31.673], [0.465, 4.56, 31.673], [4.403, 11.164, 31.673], [0.747, 8.963, 31.673], [4.685, 15.567, 31.673], [1.028, 13.366, 31.673]]}, "structure_relaxed_by_DFT": {"cell_angstrom": [[7.031, 0.0, 0.0], [1.126, 17.612, 0.0], [0.0, 0.0, 37.173]], "elements": ["La", "La", "O", "O", "O", "O", "La", "La", "O", "O", "O", "O", "La", "La", "O", "O", "O", "O", "La", "La", "Si", "Si", "O", "O", "O", "O", "O", "O", "O", "O", "Si", "Si", "La", "La", "O", "O", "O", "O", "La", "La", "O", "O", "O", "O", "La", "La", "O", "O", "O", "O", "La", "La", "Si", "Si", "O", "O", "O", "O", "O", "O", "O", "O", "Si", "Si", "La", "La", "O", "O", "O", "O", "La", "La", "O", "O", "O", "O", "La", "La", "O", "O", "O", "O", "La", "La", "Si", "Si", "O", "O", "O", "O", "O", "O", "O", "O", "Si", "Si", "La", "La", "O", "O", "O", "O", "La", "La", "O", "O", "O", "O", "La", "La", "O", "O", "O", "O", "La", "La", "Si", "Si", "O", "O", "O", "O", "O", "O", "O", "O", "Si", "Si", "Sb", "Sb", "Sb", "Sb", "Sb", "Sb", "Sb", "Sb", "Sb", "Sb", "Sb", "Sb", "Sb", "Sb", "Sb", "Sb", "Sb", "Sb", "Sb", "Sb", "Sb", "Sb", "Sb", "Sb", "Sb", "Sb", "Sb", "Sb", "Sb", "Sb", "Sb", "Sb", "Sb", "Sb", "Sb", "Sb", "Sb", "Sb", "Sb", "Sb", "Sb", "Sb", "Sb", "Sb", "Sb", "Sb", "Sb", "Sb"], "positions_angstrom": [[7.262, 4.058, 5.5], [4.309, 12.864, 5.5], [2.552, 3.244, 5.532], [6.63, 12.05, 5.532], [5.361, 5.214, 5.526], [2.408, 14.02, 5.526], [2.354, 1.111, 5.811], [6.432, 9.917, 5.811], [1.194, 8.275, 6.487], [5.273, 17.081, 6.487], [4.222, 10.434, 5.527], [0.144, 1.628, 5.527], [5.957, 1.136, 7.429], [3.004, 9.942, 7.429], [1.504, 5.578, 7.096], [5.582, 14.384, 7.096], [6.211, 3.433, 7.473], [3.258, 12.239, 7.473], [3.935, 4.529, 7.015], [0.982, 13.335, 7.015], [1.456, 7.134, 7.601], [5.534, 15.94, 7.601], [3.751, 1.999, 7.805], [0.798, 10.805, 7.805], [1.385, 1.006, 8.055], [5.464, 9.812, 8.055], [2.86, 7.541, 8.376], [6.939, 16.347, 8.376], [7.349, 7.122, 8.813], [4.396, 15.928, 8.813], [2.566, 1.809, 8.922], [6.645, 10.615, 8.922], [7.137, 4.657, 9.191], [4.184, 13.463, 9.191], [4.874, 5.478, 9.228], [1.921, 14.284, 9.228], [2.184, 3.332, 9.354], [6.262, 12.138, 9.354], [5.084, 7.829, 9.542], [2.131, 16.635, 9.542], [6.316, 0.836, 10.131], [3.363, 9.642, 10.131], [2.873, 0.88, 10.206], [6.952, 9.686, 10.206], [1.556, 7.848, 10.911], [5.635, 16.654, 10.911], [5.946, 3.371, 11.02], [2.994, 12.177, 11.02], [1.389, 5.478, 11.103], [5.468, 14.284, 11.103], [3.622, 4.504, 10.999], [7.7, 13.31, 10.999], [6.129, 1.794, 11.424], [3.176, 10.6, 11.424], [3.756, 7.014, 11.508], [7.834, 15.82, 11.508], [6.229, 7.628, 11.762], [3.276, 16.434, 11.762], [4.873, 1.211, 12.289], [1.92, 10.017, 12.289], [0.327, 1.808, 12.521], [4.405, 10.614, 12.521], [4.974, 7.032, 12.609], [2.021, 15.838, 12.609], [0.473, 4.352, 12.98], [4.549, 13.158, 12.979], [2.738, 3.407, 12.96], [6.813, 12.222, 12.957], [5.163, 5.472, 13.043], [2.213, 14.278, 13.038], [2.556, 1.004, 13.065], [6.634, 9.814, 13.071], [1.089, 7.908, 13.896], [5.166, 16.698, 13.872], [4.696, 7.97, 13.884], [1.728, 16.769, 13.882], [6.092, 1.167, 14.699], [3.144, 9.974, 14.715], [1.855, 5.491, 14.824], [5.912, 14.294, 14.84], [6.272, 3.54, 14.779], [3.317, 12.364, 14.789], [3.98, 4.184, 14.848], [1.02, 13.006, 14.836], [1.49, 7.05, 15.194], [5.546, 15.857, 15.187], [3.876, 1.707, 15.422], [0.923, 10.561, 15.382], [1.436, 1.215, 15.221], [5.512, 10.051, 15.236], [2.671, 7.832, 16.036], [6.719, 16.648, 16.034], [7.339, 6.878, 16.336], [4.353, 15.708, 16.322], [2.511, 1.689, 16.328], [6.612, 10.524, 16.318], [7.344, 4.443, 16.921], [4.344, 13.238, 16.923], [4.88, 5.224, 16.814], [1.908, 14.053, 16.817], [2.47, 3.199, 16.913], [6.556, 12.029, 16.924], [5.078, 7.503, 16.269], [2.092, 16.329, 16.259], [6.698, 1.939, 17.07], [3.69, 10.768, 17.08], [2.352, 0.564, 17.534], [6.527, 9.383, 17.505], [1.745, 7.895, 18.493], [5.742, 16.766, 18.45], [6.264, 3.722, 18.912], [3.23, 12.505, 18.928], [2.062, 5.569, 18.439], [6.072, 14.456, 18.429], [3.824, 4.27, 18.691], [7.854, 13.196, 18.686], [6.362, 2.11, 18.647], [3.456, 10.894, 18.686], [4.42, 8.023, 18.452], [1.404, 16.749, 18.476], [6.763, 8.281, 19.761], [3.756, 17.108, 19.795], [4.943, 1.457, 19.029], [2.19, 10.065, 19.206], [0.663, 1.502, 19.481], [4.914, 10.422, 19.406], [5.621, 9.017, 18.937], [1.45, 0.163, 18.97], [1.855, 2.656, 22.127], [5.156, 0.236, 22.145], [2.06, 6.993, 22.285], [5.354, 4.822, 22.191], [2.265, 11.365, 22.308], [5.658, 9.204, 22.356], [2.521, 15.707, 22.193], [5.995, 13.549, 22.308], [6.416, 2.522, 23.568], [2.726, 0.343, 23.631], [6.666, 6.949, 23.789], [3.019, 4.757, 23.828], [6.94, 11.365, 23.916], [3.257, 9.153, 23.892], [7.223, 15.729, 23.861], [3.55, 13.549, 23.8], [3.832, 2.346, 26.291], [0.175, 0.144, 26.291], [4.113, 6.749, 26.291], [0.457, 4.547, 26.291], [4.395, 11.152, 26.291], [0.738, 8.95, 26.291], [4.676, 15.555, 26.291], [1.02, 13.353, 26.291], [1.488, 2.346, 27.802], [4.863, 0.144, 27.802], [1.77, 6.749, 27.802], [5.144, 4.547, 27.802], [2.051, 11.152, 27.802], [5.426, 8.95, 27.802], [2.333, 15.555, 27.802], [5.708, 13.353, 27.802], [6.176, 2.346, 30.073], [2.519, 0.144, 30.073], [6.457, 6.749, 30.073], [2.801, 4.548, 30.073], [6.739, 11.152, 30.073], [3.082, 8.95, 30.073], [7.02, 15.555, 30.073], [3.364, 13.354, 30.073], [3.832, 2.346, 31.583], [0.175, 0.144, 31.583], [4.113, 6.749, 31.583], [0.457, 4.547, 31.583], [4.395, 11.152, 31.583], [0.738, 8.95, 31.583], [4.676, 15.555, 31.583], [1.02, 13.353, 31.583]]}, "run_times": ["search of a film's placings with PET-MAD (176 atoms): 180 s on 16 vCPUs (AMD EPYC).", "r²SCAN+rVV10 relaxation of a slab, 5 runs (48 to 176 atoms): 45 to 722 s each on 16 vCPUs (AMD EPYC).", "r²SCAN+rVV10 levels of a slab (176 atoms): 242 s on 16 vCPUs (AMD EPYC)."]}